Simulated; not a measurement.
{"formula": "Ti5Re4Ga", "space_group": "P4/mmm", "property": "Bader charges", "method": {"name": "r²SCAN, with Bader's analysis of the density", "program": "our DFT code", "known_error": "In our tests on over 100 crystals, our DFT code's and VASP's mean charges of an element differed by 0.01 e in the median, and by about 0.3 e at most, in perchlorates, where our DFT code's match a calculation with all the electrons."}, "notes": ["Sites are numbered by element in the order of the structure's list, and are given only where an element's atoms differ by 0.05 e or more.", "A Bader charge is not an oxidation state: in a salt it's usually smaller, and in an alloy it also counts how the atoms share the space.", "Our own script averages the atoms' charges, and gives any maximum of the density on a bond between two like atoms of a non-metal or metalloid to those atoms.", "Electrons between the atoms, as in an electride, count as an atom's unless the density has a maximum there.", "The values leave out spin–orbit coupling."], "structure": {"cell": {"a": 3.144, "c": 15.292}, "sites": [["Ti", "1a", 0, 0, 0], ["Ti", "2g", 0, 0, 0.2005], ["Ti", "2g", 0, 0, 0.3952], ["Re", "2h", 0.5, 0.5, 0.1009], ["Re", "2h", 0.5, 0.5, 0.3043], ["Ga", "1d", 0.5, 0.5, 0.5]], "relaxed_in": "r²SCAN", "starting_structure": "a calculated one from the Alexandria database"}, "values": {"mean_charges_e": {"Ti": 1.33, "Re": -1.43, "Ga": -0.94}, "charges_of_unlike_sites_e": {"Ti1": 1.36, "Ti2": 1.37, "Ti3": 1.28, "Re1": -1.39, "Re2": -1.48}, "mean_basin_volumes_Å3": {"Ti": 9.4, "Re": 21.4, "Ga": 18.7}}, "ground_state": {"method": "r²SCAN", "program": "our DFT code", "energy_above_hull_meV_per_atom": 24, "magnetic_order": "none"}, "run_times": {"this_property": ["Our DFT code, r²SCAN single point with Bader charges (10 atoms, 576 k-points): 48 s on 4 vCPUs (Intel Xeon)."]}}